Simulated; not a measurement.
{"formula": "C12H14N6O", "space_group": "Cc", "property": "spin–orbit splittings at the band edges", "method": {"name": "r²SCAN with spin–orbit coupling", "program": "dft", "known_error": "In our tests on 11 semiconductors with no atom heavier than tellurium, r²SCAN's split-off energies were typically 5% under the measured ones (in Carrier and Wei, arXiv:cond-mat/0403409), while its gaps are usually too narrow, and its spin splittings have had only one test against measurement (Sakano et al., arXiv:1205.3005)."}, "notes": ["The bands, and so the gap, were made self-consistent with spin–orbit coupling, with no atom moved.", "Coordinates of k are in the reciprocal axes of the conventional cell.", "The remaining notes are on the crystal's structure and ground state.", "In a crystal of molecules, the gap in r²SCAN+rVV10 was typically 35 to 45% narrower than by G₀W₀ in our tests."], "values": {"r²SCAN_gap_without_the_coupling_eV": 4.84, "r²SCAN_gap_with_the_coupling_eV": 4.84, "valence_top_at": "near k = (0.67, 0, 0.17)", "conduction_bottom_at": "zone-boundary point k = (0, 1, 0)", "valence_spin_splitting_meV": 0, "conduction_spin_splitting_meV": 0, "conduction_spin_splitting_coefficient_α_eV_Å": "under 0.05"}, "structure": {"cell": {"a": 12.41, "b": 12.202, "c": 8.344, "beta": 102.62}, "sites": [["C", "4a", 0, -0.0026, 0], ["C", "4a", 0.0035, 0.1023, 0.0603], ["C", "4a", 0.0639, 0.4454, 0.1184], ["C", "4a", 0.0811, 0.2864, 0.6177], ["C", "4a", 0.1461, 0.2654, 0.7753], ["C", "4a", 0.1537, 0.2829, 0.5147], ["C", "4a", 0.2757, 0.0555, 0.2497], ["C", "4a", 0.3005, 0.1378, 0.1454], ["C", "4a", 0.3367, 0.2252, 0.2477], ["C", "4a", 0.3571, 0.2522, 0.5559], ["C", "4a", 0.3874, 0.4775, 0.9328], ["C", "4a", 0.4426, 0.1897, 0.6848], ["H", "4a", -0.0062, 0.3022, 0.5845], ["H", "4a", -0.0041, 0.4892, 0.0384], ["H", "4a", 0.0691, 0.0569, 0.5044], ["H", "4a", 0.0715, 0.1526, 0.1209], ["H", "4a", 0.0802, 0.4816, 0.2414], ["H", "4a", 0.1208, 0.2607, 0.8911], ["H", "4a", 0.1385, 0.4513, 0.0701], ["H", "4a", 0.1435, 0.295, 0.3842], ["H", "4a", 0.2437, 0.0259, 0.7181], ["H", "4a", 0.2931, 0.1347, 0.0144], ["H", "4a", 0.3484, 0.4039, 0.8753], ["H", "4a", 0.3635, 0.3065, 0.2238], ["H", "4a", 0.4039, 0.1141, 0.7132], ["H", "4a", 0.4627, 0.2402, 0.7954], ["O", "4a", 0.0383, 0.3314, 0.1246], ["N", "4a", 0.2515, 0.2495, 0.771], ["N", "4a", 0.2541, 0.2605, 0.6106], ["N", "4a", 0.2951, 0.0883, 0.4053], ["N", "4a", 0.325, 0.4367, 0.449], ["N", "4a", 0.3331, 0.1917, 0.4016], ["N", "4a", 0.3972, 0.3608, 0.5281]], "relaxed_in": "r²SCAN+rVV10", "starting_structure": "a measured one from the Crystallography Open Database"}, "ground_state": {"method": "r²SCAN+rVV10", "program": "dft", "energy_above_hull_meV_per_atom": 300, "magnetic_order": "none"}, "notes_on_the_results": {"notes": ["Without the coupling, neither edge is a threefold level that lies clear of the other bands, so no split-off energy is given.", "Spins at the valence edge: the band's two branches lie within 1 meV of each other. The edge lies 0.192 Å⁻¹ from the zone-boundary point k = (0, 1, 0), where time reversal makes them meet, and 6.8 meV higher than the band there. That is more than the splitting, so the edge has been moved by something else, and no linear coefficient describes it.", "Spins at the conduction edge: the band's two branches lie within 1 meV of each other. Near the zone-boundary point k = (0, 1, 0) they have no splitting that is linear in k, or one with a coefficient under 0.05 eV Å."]}, "run_times": {"this_property": ["r²SCAN single point, 2 runs (66 atoms): 11 s (18 k-points) and 23 s (60 k-points) on 16 vCPUs (Intel Xeon).", "r²SCAN single point with band energies, 3 runs (66 atoms, 18 k-points): from 17 s (bands at 16 k-points) to 31 s (bands at 49 k-points) on 16 vCPUs (Intel Xeon), summing to 70 s.", "r²SCAN+SOC single point with band energies (66 atoms, 18 k-points, with a search for the band edges over many further k-points): 67 s on 16 vCPUs (AMD EPYC).", "Together these used 46 vCPU-minutes."]}}